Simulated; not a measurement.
{"material": "BaAl2Si2", "space_group": "Pnma (62)", "method": "Plane-wave PAW DFT in our DFT code, on a perfect, fully ordered crystal, which may really be disordered, or stable only at another pressure or temperature. The main method, r²SCAN, relaxed it at 0 K within its space group, and searched its primitive cell for a lower electronic or magnetic state. Its Fermi surface is in r²SCAN, PBEsol, LAK (the meta-GGA of Lebeda, Aschebrock and Kümmel), HSE06 and r²SCAN with spin–orbit coupling, all from that structure and any moments, with no further search. Spin–orbit coupling is left out unless it's named. The interpolated bands were cut into sheets at a row of energies, for a thermal mean at 295 K, and Chambers's formula was summed over the electrons' semiclassical orbits on them, without magnetic breakdown. Except in any section on phonons, the scattering isn't calculated. Every state is assumed to have either the same mean free path λ or the same relaxation time, whose size then cancels from the weak-field Hall coefficient.", "definitions": "The Hall tensor R is that of E = (R B) × J, and is negative for electrons. Its mean is a third of its trace. The Hall density is 1/|eR|, from that mean, and counts the carriers only for a single round pocket. ρλ is the resistivity times an equal path, and its mean is that of the mean conductivity. The Hall mobility is the size of the mean R over the mean resistivity, so in an anisotropic metal it mixes directions. It's left out where the anisotropy is extreme, or puts it above the mobility for every choice of axes. The ballistic conductance is per area of the named plane. x lies along a, y in the plane of a and b, and z at right angles to both.", "tests": "Our tests, as shares of a Hall tensor's largest component (or of 0.5e-10 m³/C, if that is more), for assumed scattering: in the main method, finer meshes and sheets moved about 4,000 metals' tensors at 0 K by a median 0.3%, about one in 100 by over 10%, and the worst by 56%. Our own sum over the triangles stands in for the orbits where the usual sheets failed, where ρλ differs over tenfold between directions, or where the tensors at 0 and 295 K lie very far apart. In PBEsol, VASP with BoltzTraP2 repeated 131 cells of up to 8 atoms within a median 2.5% for equal paths and 5% for equal times, though a tenth were over about 20% off, and the worst 73%. The finer settings moved the mean transverse magnetoresistance at 100 T nm by a median 0.3% of itself and up to 20%, where it's over 0.001%. HSE06's k-mesh is twice as coarse as the others', and neither it nor the phonons' meshes were tested.", "lab_check": "Our Hall coefficients missed their lab check, which was fixed beforehand for equal paths. In 15 nonmagnetic compounds at room temperature, two of them silicides and none an aluminide, the main method's differed from the measured ones by a median 59%, with one sign wrong, and 5 of 14 elements' signs were wrong too. For equal times the compounds' differed by 57%, with no sign wrong. With the phonons' own scattering they differed by 39%, with no sign wrong, in the 14 that gave a value. Most of the measurements are of films or were read off figures, and three doubtful ones were left out. Other studies of three of our worst misses, which we looked for only afterwards, differ from those used by up to tenfold and lie nearer to ours, so these figures may overstate our errors up to twofold.", "doubts": ["Some of these results are doubtful; see the notes after them."], "with_the_phonons'_scattering": "Its phonons weren't calculated, so its stability is unchecked too.", "Hall_coefficient_at_295_K_for_assumed_scattering_1e-10_m3_C": {"r²SCAN": {"equal_mean_free_paths": {"field along a": 110.0, "field along b": 30.7, "field along c": -42.0, "mean": 32.8}, "equal_relaxation_times": {"field along a": -4.59, "field along b": -10.7, "field along c": -60.1, "mean": -25.1}}, "PBEsol": {"equal_mean_free_paths": {"field along a": 11.6, "field along b": 35.3, "field along c": -7.74, "mean": 13.1}, "equal_relaxation_times": {"field along a": -17.1, "field along b": 15.9, "field along c": -3.33, "mean": -1.53}}, "LAK": {"equal_mean_free_paths": {"field along a": 303.0, "field along b": 23.5, "field along c": -198.0, "mean": 42.8}, "equal_relaxation_times": {"field along a": 7.27, "field along b": -102.0, "field along c": -439.0, "mean": -178.0}}, "HSE06": {"equal_mean_free_paths": {"field along a": 242.0, "field along b": 28.0, "field along c": -116.0, "mean": 51.3}, "equal_relaxation_times": {"field along a": 14.9, "field along b": -78.6, "field along c": -290.0, "mean": -118.0}}, "r²SCAN with spin–orbit coupling": {"equal_mean_free_paths": {"field along a": 108.0, "field along b": 32.5, "field along c": -44.3, "mean": 32.1}, "equal_relaxation_times": {"field along a": -8.79, "field along b": -12.2, "field along c": -72.1, "mean": -31.0}}}, "its_mean_for_equal_paths": {"sign": "All 5 methods with a value have it positive, though they share that assumption.", "range_across_methods_1e-10_m3_C": 38.2, "as_percent_of_their_mean_size": 110.0, "equal_times_give_the_opposite_sign_in": ["r²SCAN", "PBEsol", "LAK", "HSE06", "r²SCAN with spin–orbit coupling"]}, "by_band_in_r²SCAN_for_equal_paths": {"about": "The bands near the Fermi level, upwards in energy, but for those with next to no part. Two that a screw axis sticks together on a face of the zone count as one.", "bands": [{"percent_of_the_conductivity": 51.4, "part_of_the_mean_Hall_coefficient_1e-10_m3_C": 165.0}, {"percent_of_the_conductivity": 48.6, "part_of_the_mean_Hall_coefficient_1e-10_m3_C": -132.0}]}, "magnetoresistance": {"about": "The rise of the resistivity in a field, in % and to no finer than 0.001, for equal paths. It depends only on the field times the path. A mean is over fields and currents along x, y and z. These values have no lab check.", "transverse_mean": {"r²SCAN": {"100 T nm": 3.7, "1000 T nm": 200.0}, "PBEsol": {"100 T nm": 3.0, "1000 T nm": 140.0}, "LAK": {"100 T nm": 5.1, "1000 T nm": 280.0}, "HSE06": {"100 T nm": 4.6, "1000 T nm": 260.0}, "r²SCAN with spin–orbit coupling": {"100 T nm": 3.8, "1000 T nm": 200.0}}, "longitudinal_mean": {"r²SCAN": {"100 T nm": 0.72, "1000 T nm": 9.5}, "PBEsol": {"100 T nm": 1.1, "1000 T nm": 20.0}, "LAK": {"100 T nm": 0.48, "1000 T nm": 4.1}, "HSE06": {"100 T nm": 0.5, "1000 T nm": 4.7}, "r²SCAN with spin–orbit coupling": {"100 T nm": 0.7, "1000 T nm": 9.6}}, "in_r²SCAN_at_100_T_nm": {"field along x": {"current along x": 0.68, "current along y": 3.4, "current along z": 4.8}, "field along y": {"current along x": 1.1, "current along y": 0.11, "current along z": 1.9}, "field along z": {"current along x": 6.2, "current along y": 4.9, "current along z": 1.4}}}, "Fermi_surface": {"r²SCAN": {"rho_lambda_1e-16_ohm_m2": {"along a": 216.0, "along b": 110.0, "along c": 420.0, "mean": 186.0}, "mean_speed_1e5_m_s": 3.78, "ballistic_conductance_1e15_S_m2": {"(001)": 0.0231, "(100)": 0.035, "(010)": 0.0562, "(110)": 0.0536, "(101)": 0.0311, "(011)": 0.0532, "(111)": 0.0511}}, "PBEsol": {"rho_lambda_1e-16_ohm_m2": {"along a": 119.0, "along b": 63.9, "along c": 206.0, "mean": 104.0}, "mean_speed_1e5_m_s": 4.5, "ballistic_conductance_1e15_S_m2": {"(001)": 0.0456, "(100)": 0.0633, "(010)": 0.0956, "(110)": 0.0939, "(101)": 0.0567, "(011)": 0.0913, "(111)": 0.0898}}, "LAK": {"rho_lambda_1e-16_ohm_m2": {"along a": 470.0, "along b": 233.0, "along c": 921.0, "mean": 400.0}, "mean_speed_1e5_m_s": 3.03, "ballistic_conductance_1e15_S_m2": {"(001)": 0.0104, "(100)": 0.0162, "(010)": 0.0262, "(110)": 0.0251, "(101)": 0.0144, "(011)": 0.0248, "(111)": 0.024}}, "HSE06": {"rho_lambda_1e-16_ohm_m2": {"along a": 360.0, "along b": 173.0, "along c": 725.0, "mean": 302.0}, "mean_speed_1e5_m_s": 3.56, "ballistic_conductance_1e15_S_m2": {"(001)": 0.0133, "(100)": 0.0212, "(010)": 0.0352, "(110)": 0.0336, "(101)": 0.0188, "(011)": 0.0333, "(111)": 0.032}}, "r²SCAN with spin–orbit coupling": {"rho_lambda_1e-16_ohm_m2": {"along a": 215.0, "along b": 111.0, "along c": 423.0, "mean": 188.0}, "mean_speed_1e5_m_s": 3.74, "ballistic_conductance_1e15_S_m2": {"(001)": 0.023, "(100)": 0.0348, "(010)": 0.0553, "(110)": 0.0528, "(101)": 0.031, "(011)": 0.0523, "(111)": 0.0505}}}, "at_0_K": {"Hall_coefficient_1e-10_m3_C": {"r²SCAN": {"equal_mean_free_paths": {"field along a": 145.0, "field along b": 20.8, "field along c": -36.6, "mean": 43.0}, "equal_relaxation_times": {"field along a": 15.4, "field along b": -38.3, "field along c": -52.1, "mean": -25.0}}, "PBEsol": {"equal_mean_free_paths": {"field along a": -4.75, "field along b": 35.4, "field along c": -8.43, "mean": 7.41}, "equal_relaxation_times": {"field along a": -13.9, "field along b": 13.4, "field along c": -3.42, "mean": -1.31}}, "LAK": {"equal_mean_free_paths": {"field along a": 590.0, "field along b": 57.5, "field along c": -154.0, "mean": 165.0}, "equal_relaxation_times": {"field along a": 140.0, "field along b": -304.0, "field along c": -658.0, "mean": -274.0}}, "HSE06": {"equal_mean_free_paths": {"field along a": 349.0, "field along b": 40.0, "field along c": -88.4, "mean": 100.0}, "equal_relaxation_times": {"field along a": 72.5, "field along b": -169.0, "field along c": -375.0, "mean": -157.0}}, "r²SCAN with spin–orbit coupling": {"equal_mean_free_paths": {"field along a": 146.0, "field along b": 22.6, "field along c": -37.5, "mean": 43.5}, "equal_relaxation_times": {"field along a": 11.8, "field along b": -40.9, "field along c": -69.9, "mean": -33.0}}}, "largest_change_of_a_component_with_finer_meshes_and_sheets_in_r²SCAN": {"equal_mean_free_paths": {"1e-10_m3_C": 0.097, "percent_of_the_largest_component": 0.1}, "equal_relaxation_times": {"1e-10_m3_C": 0.15, "percent_of_the_largest_component": 0.3}}}, "copper_calculated_likewise": {"Hall_coefficient_at_295_K_1e-10_m3_C": {"with_the_phonons'_scattering": {"r²SCAN": -0.399, "PBEsol": -0.389, "RPBE": -0.477}, "equal_mean_free_paths": {"r²SCAN": -0.357, "PBEsol": -0.358, "LAK": -0.35, "HSE06": -0.375}, "equal_relaxation_times": {"r²SCAN": -0.452, "PBEsol": -0.453, "LAK": -0.444, "HSE06": -0.472}}, "transverse_magnetoresistance_at_100_T_nm_percent": {"r²SCAN": 0.027, "PBEsol": 0.027, "LAK": 0.027, "HSE06": 0.028}}, "structure_in_r²SCAN": {"conventional_cell": {"lengths_A": [10.148, 4.2361, 10.8959], "angles_deg": [90.0, 90.0, 90.0]}, "primitive_vectors_A": [[10.148, 0.0, 0.0], [0.0, 4.2361, 0.0], [0.0, 0.0, 10.8959]], "fractional_sites": [["Ba", 0.2478, 0.25, 0.175], ["Ba", 0.2522, 0.75, 0.675], ["Ba", 0.7522, 0.75, 0.825], ["Ba", 0.7478, 0.25, 0.325], ["Al", 0.0408, 0.25, 0.8824], ["Al", 0.4592, 0.75, 0.3824], ["Al", 0.9592, 0.75, 0.1176], ["Al", 0.5408, 0.25, 0.6176], ["Al", 0.1003, 0.25, 0.4528], ["Al", 0.3997, 0.75, 0.9528], ["Al", 0.8997, 0.75, 0.5472], ["Al", 0.6003, 0.25, 0.0472], ["Si", 0.3538, 0.25, 0.4589], ["Si", 0.1462, 0.75, 0.9589], ["Si", 0.6462, 0.75, 0.5411], ["Si", 0.8538, 0.25, 0.0411], ["Si", 0.4768, 0.25, 0.844], ["Si", 0.0232, 0.75, 0.344], ["Si", 0.5232, 0.75, 0.156], ["Si", 0.9768, 0.25, 0.656]]}, "notes_on_the_results": {"doubts": ["In r²SCAN, LAK, HSE06 and r²SCAN with spin–orbit coupling its Fermi surface is small, so a slight shift of its bands or slight doping could change these values greatly.", "The mean Hall coefficient's sign depends on the scattering: r²SCAN's for equal paths is the opposite of that for equal times, and so may be wrong.", "In r²SCAN its bands' parts of the mean Hall coefficient for equal paths nearly cancel, so unequal scattering could change even its sign.", "In r²SCAN its ρλ differs 3.8-fold between directions, so a polycrystal's Hall coefficient can lie far from this mean."]}, "run_times": ["r²SCAN relaxation of the crystal, with a search for lower electronic states, in our DFT code (20 atoms): 176 s on 32 vCPUs (Intel Xeon).", "r²SCAN Fermi sheets at 295 K, with their orbits in a magnetic field, in our DFT code (20 atoms): 107 s on 16 vCPUs (Intel Xeon).", "r²SCAN Fermi sheets at 0 K, with their orbits in a magnetic field, in our DFT code, 2 runs (20 atoms): 44 to 62 s each on 16 vCPUs (AMD EPYC).", "PBEsol Fermi sheets at 295 K, with their orbits in a magnetic field, in our DFT code (20 atoms): 162 s on 16 vCPUs (AMD EPYC 9755).", "PBEsol Fermi sheets at 0 K, with their orbits in a magnetic field, in our DFT code (20 atoms): 22 s on 16 vCPUs (AMD EPYC).", "LAK Fermi sheets at 295 K, with their orbits in a magnetic field, in our DFT code (20 atoms): 204 s on 16 vCPUs (Intel Xeon).", "LAK Fermi sheets at 0 K, with their orbits in a magnetic field, in our DFT code (20 atoms): 54 s on 16 vCPUs (AMD EPYC 9755).", "HSE06 Fermi sheets at 295 K, with their orbits in a magnetic field, in our DFT code (20 atoms): 130 s on 16 vCPUs (Intel Xeon).", "HSE06 Fermi sheets at 0 K, with their orbits in a magnetic field, in our DFT code (20 atoms): 162 s on 16 vCPUs (AMD EPYC 9755).", "r²SCAN with spin–orbit coupling Fermi sheets at 295 K, with their orbits in a magnetic field, in our DFT code (20 atoms): 266 s on 16 vCPUs (AMD EPYC).", "r²SCAN with spin–orbit coupling Fermi sheets at 0 K, with their orbits in a magnetic field, in our DFT code (20 atoms): 82 s on 16 vCPUs (AMD EPYC)."]}